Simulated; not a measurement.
{"formula": "Li5BiS4", "space_group": "Immm", "property": "relaxed structure and formation energy", "method": {"name": "r²SCAN", "program": "dft", "known_error": "On compounds other than oxides and halides in our tests, it missed measured formation enthalpies by 0.06 eV per atom and volumes by 1.6% on average. Its competing phases and elements may have used any of our builds. Put on one zero, their energies agreed within 0.13 meV per atom in nine of ten, but about one magnetic run in fifty ended in another state."}, "notes": ["A learned potential took the relaxation's first steps, and DFT finished it. No distortion of lower symmetry was looked for, except any that an order of spins or orbitals brings, so the crystal may be unstable against one.", "The values with spin–orbit coupling rest on a further run, with no atom moved. All the others leave it out. In our tests on four compounds of Pb, formation energies lay 0.12 eV per atom below measured enthalpies on average without the coupling, and 0.03 below with it.", "The hull is built from a list of measured and predicted phases of these elements, in the same method. Most of those were relaxed by a learned potential and then loosely by DFT, which in a few left the potential's cell as it was.", "Without spin–orbit coupling, which lowers free atoms of Tl, Pb, Bi and Po, the cohesive energy is too high.", "A label such as Li1 counts that element's sites, in the structure's order.", "The formation energy is relative to bcc Li, rhombohedral Bi and orthorhombic S₈.", "The relaxed crystal is itself among the listed phases, one from the Materials Project.", "Without spin–orbit coupling, the gap in r²SCAN of a compound of Pb, Bi or Po can be far wider than the real one, as it is in PbTe and Bi₂Te₃.", "With spin–orbit coupling a gap in r²SCAN is usually too narrow, so it needn't be nearer the real one than the gap without."], "structure": {"cell": {"a": 3.937, "b": 7.223, "c": 13.436}, "sites": [["Li", "2a", 0, 0, 0], ["Li", "8l", 0, 0.2099, 0.3214], ["Bi", "2d", 0.5, 0, 0.5], ["S", "4h", 0, 0.2732, 0.5], ["S", "4j", 0.5, 0, 0.2865]], "relaxed_in": "r²SCAN", "before_relaxation": {"source": "a calculated one from the Materials Project", "space_group": "Immm", "cell": {"a": 3.947, "b": 7.231, "c": 13.504}, "sites": [["Li", "2a", 0, 0, 0], ["Li", "8l", 0, 0.2051, 0.3198], ["Bi", "2d", 0.5, 0, 0.5], ["S", "4h", 0, 0.2749, 0.5], ["S", "4j", 0.5, 0, 0.2863]]}}, "values": {"formation_energy_eV_per_atom": -1.193, "energy_above_hull_meV_per_atom": 53, "cohesive_energy_eV_per_atom": 3.39, "band_gap_eV": 2.12, "gap_is_direct": false, "least_direct_gap_eV": 2.36, "density_g_per_cm3": 3.23, "volume_Å3_per_atom": 19.11, "magnetic_order": "none", "formation_energy_with_spin_orbit_eV_per_atom": -1.156, "band_gap_with_spin_orbit_eV": 1.55, "least_direct_gap_with_spin_orbit_eV": 1.86, "dimensions_of_bonding": 3, "is_polar": false, "nearest_neighbours_Å": {"Li–S": 2.44, "Bi–S": 2.79}, "neighbours": {"Li1": "4 S at 2.56 Å [LiS₄ square, angles 80 to 100°]", "Li2": "4 S (1 at 2.44, 2 at 2.53 and 1 at 2.55 Å) [LiS₄ tetrahedron, angles 102 to 114°]", "Bi": "6 S (4 at 2.79 and 2 at 2.87 Å) [BiS₆ octahedron]", "S1": "4 Li (2 at 2.44 and 2 at 2.56 Å) and 2 Bi at 2.79 Å", "S2": "6 Li (4 at 2.53 and 2 at 2.55 Å) and 1 Bi at 2.87 Å"}, "shortest_distances_of_other_pairs_Å": {"Li–Li": 2.81, "Li–Bi": 3.45, "Bi–Bi": 3.94}, "lowest_mixture_of_other_formulas": [{"formula": "Li2S", "space_group": "Fm-3m", "share_of_atoms": 0.6, "formation_energy_eV_per_atom": -1.511, "structure_is_from": "the Materials Project"}, {"formula": "LiBiS2", "space_group": "R-3m", "share_of_atoms": 0.4, "formation_energy_eV_per_atom": -0.849, "structure_is_from": "the Materials Project"}], "energy_above_that_mixture_meV_per_atom": 53}, "notes_on_the_results": {"notes": ["Through its 4 S, Li1 shares edges with 2 Li and 2 Bi, and corners with 8 Li (Li–S–Li 97°) and 4 Bi. Through its 4 S, Li2 shares edges with 3 Li and 2 Bi, and corners with 12 Li (Li–S–Li 97 to 159°) and 1 Bi. Through its 6 S, Bi shares edges with 10 Li and 2 Bi, and corners with 8 Li.", "Learned potentials relaxed some other structures of this formula and put them higher, and DFT didn't calculate them, so one may still be lower. The nearest are in space groups Pbca and P4_2/nmc, and are estimated to lie about 10 and 25 meV per atom higher.", "No moments survive from a start with parallel spins.", "The band gap is indirect, from a point near k = (0.15, 0.5, 0.47) to the zone-boundary point k = (0, 0.5, 0.5). At their nearest, the two edges' k-points lie 0.23 Å⁻¹ apart. The least direct gap lies at the zone-boundary point k = (0, 0.5, 0.5). Here k is in the reciprocal axes of the conventional cell."]}, "run_times": {"relaxation_and_ground_state": ["r²SCAN single point, 3 runs (10 atoms): from 3 s (45 k-points) to 11 s (225 k-points) on 4 vCPUs, summing to 19 s.", "r²SCAN relaxation (10 atoms, 48 k-points, 6 steps): 3 s on one H100 GPU.", "r²SCAN single point with band energies, 3 runs (10 atoms, 48 k-points): from 5 s (bands at 37 k-points) to 8 s (bands at 15 k-points) on 4 vCPUs, summing to 20 s.", "r²SCAN+SOC single point with band energies, 2 runs (10 atoms, 45 k-points): 4 s (bands at 11 k-points) and 5 s (with a search for the band edges over many further k-points) on 16 vCPUs.", "Together these used 5.0 vCPU-minutes and 3 s of an H100."]}}